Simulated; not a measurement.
{"formula": "Ni3Mn3Te2O16", "space_group": "Cm", "property": "magnetic ordering temperature, exchange couplings and magnons", "method": {"name": "r²SCAN+U (U = 2.4 eV on Ni and 1.7 eV on Mn) fit to collinear orders' energies, with a classical Monte Carlo", "program": "The DFT code and UppASD 6.0.2", "known_error": "On oxides and fluorides with a U it was mostly too low, and came within a quarter of the measured ordering temperature for 7 of 9 in our first test but only 1 of 11 in a second, where it gave 0.1 to 2 times the measured one, and it was far too high for a ferromagnetic iodide."}, "notes": ["These values belong to the calculated collinear order, which may well not be the real one, and another order would have others.", "The couplings are from the energies of collinear orders, with the relaxed crystal held. 107 runs were made, in cells of up to 48 atoms. The k-meshes have 40 to 75 points.", "The model leaves out anisotropy, which can hold a collinear order against a small gain.", "The Curie–Weiss temperature is much rougher than an ordering temperature, and can have the wrong sign where couplings compete.", "A coupling's neighbours are the number of such pairs that an atom of its first site has, on average.", "With a U the couplings and magnons may still be too strong. Classical spins order too low, which can hide that in the temperature.", "An element's sites are numbered as they come in the structure.", "The values leave out spin–orbit coupling.", "The remaining notes are on the crystal's structure and ground state.", "In our tests on oxides, the gap in r²SCAN with a U missed measured ones by 0.5 eV on average, and was about as often too wide as too narrow.", "r²SCAN+U can choose the wrong magnetic order, or give one to a crystal that really has none."], "caution": "Some of these results are doubtful; see the notes after them.", "values": {"curie_temperature_K": null, "mean_field_temperature_K": null, "curie_weiss_temperature_K": 11, "model_keeps_the_order": false, "magnon_bandwidth_meV": null, "mean_spins_with_what_they_induce_μB": {"Ni1": 2.0, "Ni2": 1.0, "Mn1": 3.0, "Mn2": 3.0}, "chief_couplings": [{"pair": "Ni2–Ni2", "distance_Å": 2.82, "neighbours": 1, "spins": "parallel", "J_meV": 4.3}, {"pair": "Ni2–Ni2", "distance_Å": 2.87, "neighbours": 1, "spins": "parallel", "J_meV": 3.2}, {"pair": "Ni2–Ni2", "distance_Å": 5.8, "neighbours": 2, "spins": "parallel", "J_meV": 1.5}, {"pair": "Mn2–Mn2", "distance_Å": 2.83, "neighbours": 1, "spins": "parallel", "J_meV": 12.3}, {"pair": "Mn2–Mn2", "distance_Å": 2.86, "neighbours": 1, "spins": "parallel", "J_meV": 8.0}, {"pair": "Mn2–Mn2", "distance_Å": 5.06, "neighbours": 2, "spins": "parallel", "J_meV": 0.19}, {"pair": "Mn2–Mn2", "distance_Å": 5.69, "neighbours": 2, "spins": "parallel", "J_meV": -2.0}, {"pair": "Mn2–Mn2", "distance_Å": 5.8, "neighbours": 2, "spins": "parallel", "J_meV": -0.28}, {"pair": "Ni1–Mn2", "distance_Å": 2.87, "neighbours": 2, "spins": "opposed", "J_meV": -10.2}, {"pair": "Ni1–Mn2", "distance_Å": 2.94, "neighbours": 2, "spins": "opposed", "J_meV": -5.6}, {"pair": "Ni1–Mn2", "distance_Å": 4.95, "neighbours": 2, "spins": "opposed", "J_meV": -0.26}, {"pair": "Ni1–Mn2", "distance_Å": 4.97, "neighbours": 2, "spins": "opposed", "J_meV": -0.9}, {"pair": "Ni2–Mn1", "distance_Å": 2.88, "neighbours": 1, "spins": "parallel", "J_meV": 7.8}, {"pair": "Ni2–Mn1", "distance_Å": 2.93, "neighbours": 1, "spins": "parallel", "J_meV": 9.0}, {"pair": "Ni1–Ni2", "distance_Å": 4.78, "neighbours": 2, "spins": "opposed", "J_meV": 0.18}, {"pair": "Ni1–Ni2", "distance_Å": 4.88, "neighbours": 2, "spins": "opposed", "J_meV": 0.12}, {"pair": "Ni1–Ni2", "distance_Å": 6.24, "neighbours": 4, "spins": "opposed", "J_meV": 0.7}, {"pair": "Ni1–Ni2", "distance_Å": 6.32, "neighbours": 2, "spins": "opposed", "J_meV": 1.9}, {"pair": "Ni1–Ni2", "distance_Å": 6.47, "neighbours": 2, "spins": "opposed", "J_meV": -0.8}, {"pair": "Ni1–Ni2", "distance_Å": 7.41, "neighbours": 2, "spins": "opposed", "J_meV": 0.16}, {"pair": "Ni2–Mn2", "distance_Å": 4.8, "neighbours": 1, "spins": "parallel", "J_meV": 0.45}, {"pair": "Ni2–Mn2", "distance_Å": 4.92, "neighbours": 1, "spins": "parallel", "J_meV": -1.1}, {"pair": "Ni2–Mn2", "distance_Å": 5.5, "neighbours": 1, "spins": "parallel", "J_meV": 0.11}, {"pair": "Ni2–Mn2", "distance_Å": 5.57, "neighbours": 1, "spins": "parallel", "J_meV": 0.07}, {"pair": "Ni2–Mn2", "distance_Å": 5.59, "neighbours": 1, "spins": "parallel", "J_meV": 0.14}, {"pair": "Ni2–Mn2", "distance_Å": 5.74, "neighbours": 1, "spins": "parallel", "J_meV": -0.35}, {"pair": "Ni2–Mn2", "distance_Å": 6.19, "neighbours": 1, "spins": "parallel", "J_meV": 0.6}, {"pair": "Ni2–Mn2", "distance_Å": 6.19, "neighbours": 1, "spins": "parallel", "J_meV": 0.14}, {"pair": "Ni2–Mn2", "distance_Å": 6.41, "neighbours": 1, "spins": "parallel", "J_meV": 1.0}, {"pair": "Ni2–Mn2", "distance_Å": 7.45, "neighbours": 1, "spins": "parallel", "J_meV": 0.29}, {"pair": "Mn1–Mn2", "distance_Å": 4.84, "neighbours": 2, "spins": "parallel", "J_meV": 0.39}, {"pair": "Mn1–Mn2", "distance_Å": 6.23, "neighbours": 2, "spins": "parallel", "J_meV": 0.21}, {"pair": "Mn1–Mn2", "distance_Å": 6.27, "neighbours": 2, "spins": "parallel", "J_meV": 0.09}, {"pair": "Ni1–Mn1", "distance_Å": 5.54, "neighbours": 2, "spins": "opposed", "J_meV": 0.13}, {"pair": "Ni1–Mn1", "distance_Å": 5.68, "neighbours": 2, "spins": "opposed", "J_meV": -0.33}, {"pair": "Ni1–Ni1", "distance_Å": 5.69, "neighbours": 2, "spins": "parallel", "J_meV": -1.4}, {"pair": "Ni1–Ni1", "distance_Å": 5.8, "neighbours": 4, "spins": "parallel", "J_meV": -0.33}, {"pair": "Mn1–Mn1", "distance_Å": 5.69, "neighbours": 2, "spins": "parallel", "J_meV": -0.3}, {"pair": "Mn1–Mn1", "distance_Å": 5.8, "neighbours": 4, "spins": "parallel", "J_meV": -1.6}]}, "structure": {"cell": {"a": 10.116, "b": 5.692, "c": 9.077, "beta": 92.38}, "sites": [["Ni", "2a", 0, 0, 0], ["Ni", "4b", 0.0818, 0.2519, 0.4977], ["Mn", "2a", 0.3341, 0, 0.5019], ["Mn", "4b", 0.2536, 0.2517, 0.9991], ["Te", "2a", 0.502, 0, 0.7743], ["Te", "2a", 0.8384, 0, 0.2762], ["O", "2a", 0.0073, 0, 0.3786], ["O", "2a", 0.1701, 0, 0.5915], ["O", "2a", 0.1795, 0, 0.0947], ["O", "2a", 0.3407, 0, 0.8912], ["O", "2a", 0.4941, 0, 0.4026], ["O", "2a", 0.6434, 0, 0.6274], ["O", "2a", 0.6873, 0, 0.1233], ["O", "2a", 0.8225, 0, 0.8957], ["O", "4b", 0.0868, 0.2533, 0.8805], ["O", "4b", 0.2576, 0.2568, 0.3856], ["O", "4b", 0.4007, 0.27, 0.135], ["O", "4b", 0.4157, 0.2197, 0.6342]], "relaxed_in": "r²SCAN+U (U = 2.4 eV on Ni and 1.7 eV on Mn)", "starting_structure": "a calculated one from the Alexandria database"}, "ground_state": {"method": "r²SCAN+U", "program": "dft", "energy_above_hull_meV_per_atom": 109, "magnetic_order": "ferrimagnetic", "kind_of_order_is_decided_in_this_method": false}, "notes_on_the_results": {"notes": ["They are fitted to E = −Σ J e·e over pairs of unit vectors, so a positive J favours parallel spins. There are 57 couplings, out to 7.4 Å, which take in those of longer bonds. Of the couplings, 17 are too small to tell from none, and taken as none. The fit has no separate term for one bond within that reach, at 7.45 Å, so its coupling is either missing or taken in by others. The fit misses the energies by 0.08 meV per spin, where those energies span 25 meV per spin.", "All of one atom's couplings add up to: Ni1 +24.2, Ni2 +25.7, Mn1 +28.3, Mn2 +35.1 meV. In such a sum each counts as positive where it favours this order. In the model, parallel spins lie 9.4 meV per spin above this order, with the structure held.", "Cooled in UppASD, the model ends in a spiral or canted state, 0.44 meV per spin below this order. That gain is 3.0% of the cooled state's energy. In that state the Ni1–Ni2 pairs at 6.32 Å that are opposed in this order have a mean cosine of +0.99, and the Ni2–Mn2 pairs at 6.41 Å that are parallel in this order have a mean cosine of −0.99.", "In a classical Monte Carlo (UppASD) the cooled state orders at 44 K, against 124 K in mean field. Since that state isn't the collinear order that was calculated, neither of its temperatures is given as a value. In one direction its order has next to no stiffness, since its layers or chains are hardly coupled or since couplings cancel, and a lone layer or chain of such spins never quite orders. So the Monte Carlo's figure is only an estimate: the temperature at which the order spreads across the finite sample that was simulated, or across one of its layers. Whether and where the real crystal orders would depend on its anisotropy and on quantum fluctuations, which are left out. In a ferrimagnet the Curie–Weiss temperature describes only the susceptibility far above the transition, and says little about the transition itself.", "With the same couplings, quantum spins that all had one S would have mean-field and Curie–Weiss temperatures (S + 1)/S times as large as these classical ones. But the model's moments differ in size, and if the real spins do too, no such factor holds.", "The remaining notes are on the crystal's structure and ground state.", "The magnetic order is undecided, since the lowest states are too close to rank with confidence."]}, "run_times": {"this_property": ["r²SCAN+U single point, 107 runs (spin-polarised): from 12 s (24 atoms, 75 k-points) to 2.9 min (48 atoms, 45 k-points) on 16 vCPUs, summing to 1.9 h.", "UppASD, classical Heisenberg Monte Carlo temperature scan with the model's ground state (6 spins and 74 couplings per cell, supercells of some thousands of spins): 1.8 min on 16 vCPUs (AMD EPYC).", "Together these used 31 vCPU-hours."]}}